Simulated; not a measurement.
{"formula": "Hf2C", "space_group": "Pnma", "property": "relaxed structure and formation energy", "method": {"name": "r²SCAN", "program": "dft", "known_error": "On alloys and other crystals with few anions or none in our tests, it missed measured formation enthalpies by 0.05 eV per atom and volumes by 1.5% on average. Its competing phases and elements may have used any of our builds. Put on one zero, their energies agreed within 0.13 meV per atom in nine of ten, but about one magnetic run in fifty ended in another state."}, "notes": ["The values with spin–orbit coupling rest on a further run, with no atom moved. All the others leave it out.", "The hull is built from a list of measured and predicted phases of these elements, in the same method. Most of those were relaxed by a learned potential and then loosely by DFT, which in a few left the potential's cell as it was.", "In our tests the cohesive energies of 22 transition metals missed by 0.4 eV per atom on average, and a compound carries its elements' errors in proportion.", "The states at the Fermi level are averaged over about 0.1 eV.", "A label such as Hf1 counts that element's sites, in the structure's order.", "The formation energy is relative to hcp Hf and graphite."], "values": {"formation_energy_eV_per_atom": -0.718, "energy_above_hull_meV_per_atom": 57, "cohesive_energy_eV_per_atom": 7.5, "band_gap_eV": 0.0, "states_at_fermi_level_per_eV_per_atom": 0.54, "unenhanced_sommerfeld_coefficient_mJ_per_K2_per_mol_of_atoms": 1.28, "density_g_per_cm3": 12.44, "volume_Å3_per_atom": 16.42, "magnetic_order": "none", "formation_energy_with_spin_orbit_eV_per_atom": -0.72, "band_gap_with_spin_orbit_eV": 0.0, "states_at_fermi_level_with_spin_orbit_per_eV_per_atom": 0.55, "dimensions_of_bonding": 3, "is_polar": false, "nearest_neighbours_Å": {"Hf–C": 2.26}, "neighbours": {"Hf1": "3 C (1 at 2.26 and 2 at 2.29 Å) and 12 Hf at 3.10 to 3.74 Å", "Hf2": "3 C at 2.27 Å and 12 Hf at 3.10 to 3.74 Å", "C": "6 Hf (1 at 2.26, 3 at 2.27 and 2 at 2.29 Å) [CHf₆ octahedron, angles 86 to 95°]"}, "lowest_mixture_of_other_formulas": [{"formula": "Hf3C2", "space_group": "Fddd", "share_of_atoms": 0.833, "formation_energy_eV_per_atom": -0.929, "structure_is_from": "Alexandria"}, {"formula": "Hf", "share_of_atoms": 0.167}], "energy_above_that_mixture_meV_per_atom": 57}, "structure": {"cell": {"a": 10.997, "b": 3.344, "c": 5.357}, "sites": [["Hf", "4c", 0.0273, 0.25, 0.242], ["Hf", "4c", 0.2193, 0.25, 0.8181], ["C", "4c", 0.3721, 0.25, 0.5345]], "relaxed_in": "r²SCAN", "before_relaxation": {"source": "a calculated one from the Alexandria database", "space_group": "Pnma", "cell": {"a": 10.948, "b": 3.35, "c": 5.417}, "sites": [["Hf", "4c", 0.0226, 0.25, 0.2413], ["Hf", "4c", 0.2247, 0.25, 0.8388], ["C", "4c", 0.3722, 0.25, 0.5451]]}}, "notes_on_the_results": {"notes": ["DFT reaches this structure both by itself and after a learned potential has taken the relaxation's first steps. No distortion of lower symmetry was looked for, except any that an order of spins or orbitals brings, so the crystal may be unstable against one.", "Through its 3 C, Hf1 shares edges with 3 Hf, and corners with 9 Hf (Hf–C–Hf 90 to 179°). Through its 3 C, Hf2 shares an edge with 1 Hf, and corners with 13 Hf (Hf–C–Hf 90 to 179°).", "Another structure of this formula, one built by analogy with a form of Ti₂C, in space group Fd-3m, lies 49 meV per atom below the crystal. That structure has a formation energy of −0.766 eV per atom and 16.5 Å³ per atom, and is listed with 12 atoms in its primitive cell. On its own mesh of k-points, that structure's gap is zero in r²SCAN.", "No lower state came from starting with parallel spins."]}, "run_times": {"relaxation_and_ground_state": ["The learned potential PET-MAD, first guess at the structure, which DFT may not use (12 atoms): 14 s on 4 vCPUs (AMD EPYC).", "r²SCAN single point, 5 runs (12 atoms): from 23 s (160 k-points, light settings) to 64 s (160 k-points, spin-polarised, light settings) on 4 vCPUs (Intel Xeon), summing to 4.1 min.", "r²SCAN single point (12 atoms, 462 k-points): 26 s on 16 vCPUs (Intel Xeon).", "r²SCAN relaxation (12 atoms, 216 k-points, 6 steps): 12 s on 16 vCPUs (AMD EPYC).", "r²SCAN relaxation (12 atoms, 80 k-points, 6 steps): 60 s on 4 vCPUs (Intel Xeon).", "r²SCAN single point with band energies (12 atoms, 240 k-points, bands at 208 k-points): 15 s on 16 vCPUs (AMD EPYC).", "r²SCAN single point with density of states (12 atoms, 120 k-points, 960-point k-mesh for the density of states): 15 s on 16 vCPUs (AMD EPYC).", "r²SCAN+SOC single point with density of states (12 atoms, 120 k-points, 960-point k-mesh for the density of states): 64 s on 16 vCPUs (Intel Xeon).", "Together these used 56 vCPU-minutes."]}}